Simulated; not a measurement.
{"material": "amorphous Ti₈₈Y₁₂ oxide", "nominal_atomic_percent": {"O": 65.99, "Ti": 29.93, "Y": 4.08}, "how_its_cells_were_made": "The learned potential PET-MAD-S 1.6 cooled 6 melts of about 100 atoms (starting temperature 2900 to 3200 K) at 65 to 71 K/ps, with its pressure corrected to DFT's, to 45% of their starting temperature, and then to 300 K in a few ps. VASP, in r²SCAN+rVV10 without spin, then relaxed each glass's atoms and volume at 0 K. Springs kept the hot anions from pairing. So fast a quench leaves more disorder than a real glass has, and the composition may really crystallise or unmix.", "cell": "Number 5 of 5. One cell's values scatter about the glass's.", "atoms_in_the_cell": {"O": 66, "Ti": 30, "Y": 4}, "structure": {"method": "A learned potential's quench, last relaxed in r²SCAN+rVV10 by our DFT code.", "cubic_cell_side_angstrom": 10.521, "positions_angstrom": {"O": [[5.78, 2.25, 0.16], [5.82, 5.22, 4.33], [7.47, 3.56, 9.2], [8.33, 1.63, 0.76], [10.05, 0.54, 9.57], [0.4, 6.21, 4.1], [0.82, 8.87, 5.22], [3.98, 8.48, 0.84], [2.32, 10.4, 0.3], [2.88, 4.31, 1.0], [7.14, 6.01, 8.81], [8.68, 9.16, 1.7], [3.66, 10.21, 2.64], [5.33, 7.94, 4.6], [6.27, 10.48, 5.01], [5.5, 3.36, 2.5], [5.59, 10.09, 10.23], [8.39, 5.17, 5.28], [7.9, 3.19, 3.55], [7.86, 4.23, 1.16], [2.03, 1.2, 3.8], [1.65, 7.02, 7.54], [8.29, 8.73, 4.38], [2.25, 6.79, 0.85], [4.47, 6.16, 2.26], [5.04, 4.81, 10.2], [2.4, 8.01, 3.14], [1.08, 5.26, 9.46], [5.76, 2.42, 5.39], [8.9, 0.75, 3.49], [0.47, 4.77, 1.84], [3.57, 6.9, 9.2], [9.86, 3.63, 10.05], [6.54, 4.84, 6.8], [0.76, 8.38, 10.19], [7.58, 6.59, 2.64], [3.49, 9.98, 5.24], [8.05, 8.66, 9.78], [6.28, 0.73, 2.43], [8.07, 2.54, 6.03], [6.05, 7.22, 0.22], [8.57, 0.14, 6.31], [1.11, 4.07, 6.48], [6.26, 8.7, 2.3], [9.89, 9.23, 7.78], [5.64, 10.33, 7.44], [0.28, 1.34, 5.69], [7.41, 1.13, 8.55], [3.08, 2.2, 6.15], [10.47, 3.27, 4.1], [2.76, 3.69, 3.97], [4.62, 7.84, 7.09], [3.61, 1.9, 1.67], [2.74, 6.41, 5.37], [8.99, 6.49, 0.43], [9.69, 7.08, 6.33], [1.13, 2.08, 0.7], [9.88, 2.34, 7.91], [1.5, 0.3, 7.92], [3.68, 1.37, 9.02], [1.86, 2.98, 8.86], [5.38, 2.68, 7.95], [1.07, 9.9, 2.38], [7.38, 7.84, 6.89], [9.37, 5.18, 8.09], [3.96, 4.75, 7.6]], "Ti": [[8.7, 2.04, 9.58], [3.42, 6.47, 7.07], [7.73, 7.71, 1.08], [5.13, 9.93, 1.56], [8.5, 5.01, 9.99], [4.35, 6.53, 0.44], [3.47, 2.9, 7.7], [4.53, 3.37, 1.02], [7.23, 2.64, 1.85], [6.83, 3.94, 5.15], [0.3, 3.95, 8.05], [8.14, 5.98, 6.93], [1.72, 6.93, 9.45], [9.26, 2.0, 4.71], [8.77, 8.72, 6.1], [2.21, 8.64, 1.34], [9.73, 9.26, 9.58], [1.14, 3.98, 0.44], [0.9, 7.06, 5.58], [5.86, 6.73, 3.38], [5.6, 1.1, 9.21], [5.02, 9.25, 5.79], [2.0, 0.99, 1.89], [7.75, 9.93, 3.08], [1.58, 2.85, 4.98], [10.32, 0.6, 7.31], [6.81, 1.08, 6.42], [5.97, 4.43, 8.56], [1.89, 1.08, 9.48], [2.04, 9.61, 4.05]], "Y": [[4.36, 1.64, 3.88], [2.32, 5.66, 2.99], [6.1, 8.3, 8.76], [9.2, 5.07, 3.12]]}}, "density": {"method": "The volume that VASP's r²SCAN+rVV10 gave after the learned potential's quench.", "known_error": "It was 4% from the measured density (root mean square) in 45 oxide glasses and dense films.", "g_per_cm3": 4.06}, "thermal_conductivity": {"method": "Calculated by the harmonic theory of Allen and Feldman, in r²SCAN+rVV10 without spin, by our plane-wave PAW DFT code. That relaxed the cell's atoms again at its volume, to 0.003 eV/Å, and found its force constants by perturbation theory, at 500 eV and Γ. They were interpolated to 4×4×4 wavevectors, with the long-ranged forces of the Born charges. A mode's diffusivity sums its couplings to the others by the heat flux, and we gave that sum's delta function a Gaussian's standard deviation of 1.2 meV, which is four spacings of the lower half of the modes. The modes have Bose–Einstein statistics, and the structure is frozen at every temperature. Anharmonicity, the long free paths of sound waves, any electrons' heat and a film's interfaces are left out.", "known_error": "It usually reads low, and it failed its check on films. For about 55 bulk oxide glasses at room temperature, it gave a median 0.8 of the measured value, and 0.65 to 1.1 for eight in ten. About a quarter of those were measured as diffusivities, which we multiplied by our own heat capacities. For 19 oxide and nitride films the median was 0.8 too, but that range was 0.5 to 1.6, and it predicted the changes between one laboratory's films no better than assuming none. In–Zn and In–Ga–Zn oxides read 0.45 to 0.75, and no oxide of Hf or Zr could be checked. Other temperatures are nearly unchecked, and the cold values can be much lower still, as Si₃N₄'s was at 100 K.", "at_300_k_w_per_m_k": 1.11, "along_x_y_and_z_at_300_k_w_per_m_k": [1.02, 1.13, 1.17], "by_temperature_w_per_m_k": {"100 K": 0.498, "150 K": 0.73, "200 K": 0.898, "250 K": 1.02, "300 K": 1.11, "400 K": 1.22, "500 K": 1.28, "600 K": 1.32}}, "dielectric_response": {"method": "Perturbation theory in r²SCAN+rVV10 by our DFT code, on a shifted 2×2×2 mesh, with the ions' part from the harmonic modes at Γ. One soft mode can dominate that part in a cell.", "known_error": "These weren't themselves checked against measurements. In 356 oxide cells both constants were a median 2% above those of a method in VASP, whose static constant erred by about 25% against measured oxides. That one was 1.6 to 1.8 times too high for five of nine films with much La or Zr, and only 0.4 to 0.6 of the four highest measured constants, those of Nb₂O₅, SrTa₂O₆, LaLuO₃ and a bismuth borate.", "electronic_dielectric_constant": 5.23, "static_dielectric_constant": 26.7, "mean_born_charges_e": {"O": -2.59, "Ti": 5.12, "Y": 4.28}}, "notes_on_the_results": {"remarks": ["One melt gave no relaxation. The relaxation stalled."]}, "run_times": ["r²SCAN+rVV10 relaxation, perturbation theory with a field and Allen–Feldman sums in our DFT code (100 atoms): 521 s on 16 vCPUs (AMD EPYC)."]}